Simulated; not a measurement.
{"formula": "Y2AuGa3", "space_group": "P3m1", "property": "plasma frequency and Fermi velocity", "method": {"name": "r²SCAN", "program": "The DFT code and BoltzTraP2 26.3.1", "known_error": "In our tests on 28 metals, its plasma frequencies missed the measured ones by 13% in the median and were mostly too high, most of all in the magnets Fe and FeSn, at 1.7 and 2.6 times the measured."}, "notes": ["BoltzTraP2 interpolated the bands from 523 irreducible k-points. The sums over the Fermi surface are at 300 K, without spin–orbit coupling. The plasma frequency is Drude's, unscreened. All electrons are taken to have one mean free path λ, which isn't calculated. Correlations that make electrons heavier are left out."], "structure": {"cell": {"a": 4.442, "c": 7.285}, "sites": [["Y", "1a", 0, 0, 0], ["Y", "1a", 0, 0, 0.4779], ["Au", "1b", "1/3", "2/3", 0.2042], ["Ga", "1b", "1/3", "2/3", 0.7827], ["Ga", "1c", "2/3", "1/3", 0.2685], ["Ga", "1c", "2/3", "1/3", 0.6891]], "relaxed_in": "r²SCAN", "starting_structure": "a calculated one, made by putting other elements into a structure from the Materials Project or the Crystallography Open Database and relaxing it with the learned potential PET-OMat"}, "values": {"plasma_frequency_eV": 2.34, "rms_fermi_velocity_1e5_m_per_s": 4.75, "resistivity_times_mean_free_path_1e-16_ohm_m2": 45.7, "lowest_plasma_frequency_eV": 1.44, "highest_plasma_frequency_eV": 2.67, "resistivity_times_mean_free_path_along_best_axis_1e-16_ohm_m2": 35.9, "resistivity_times_mean_free_path_along_worst_axis_1e-16_ohm_m2": 101}, "ground_state": {"method": "r²SCAN", "program": "dft", "energy_above_hull_meV_per_atom": 29, "magnetic_order": "none"}, "notes_on_the_results": {"notes": ["The plasma frequency is 2.67 eV in the ab plane and 1.44 along c, with a root mean square of 2.34. On their own k-mesh, these sums have 0.19 states per eV and atom at the Fermi level.", "The resistivity times λ is 35.9 × 10⁻¹⁶ Ω m² in the ab plane and 101 along c, with a harmonic mean of 45.7."]}, "run_times": {"this_property": ["r²SCAN single point with band energies, 2 runs (6 atoms, 450 k-points): 22 s (bands at 82 k-points) and 26 s (bands at 211 k-points) on 4 vCPUs (AMD EPYC).", "r²SCAN single point with band energies, 3 runs (6 atoms, 450 k-points): from 12 s (bands at 320 k-points) to 21 s (bands at 523 k-points) on 16 vCPUs (AMD EPYC), summing to 48 s.", "BoltzTraP2, band interpolation and Boltzmann transport, 3 runs (6 atoms, 4 bands): from 4 s (82 irreducible k-points) to 5 s (523 irreducible k-points) on 4 vCPUs (AMD EPYC), summing to 13 s.", "Together these used 17 vCPU-minutes."]}}